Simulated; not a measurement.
{"formula": "Hg(NH2)Cl", "space_group": "Pmma", "property": "band gap", "method": {"name": "HSE06, without phonons or spin–orbit coupling, but for the values that name the coupling", "program": "dft", "known_error": "In our tests on 150 semiconductors to which it gave 1 to 4 eV, HSE06 missed the measured gap by 0.3 eV on average, and was up to about 1 eV too narrow in ionic ones."}, "notes": ["The change that spin–orbit coupling makes to the gap is from HSE06 made self-consistent with it.", "Coordinates of k are in the reciprocal axes of the conventional cell."], "values": {"band_gap_eV": 3.88, "gap_type": "indirect", "valence_top_at": "zone-boundary point k = (0, 0.5, 0.5)", "conduction_bottom_at": "Γ", "least_direct_gap_eV": 3.98, "least_direct_gap_at": "Γ", "band_gap_with_spin_orbit_eV": 3.87, "least_direct_gap_with_spin_orbit_eV": 3.97}, "structure": {"cell": {"a": 6.742, "b": 4.363, "c": 5.079}, "sites": [["Hg", "2a", 0, 0, 0], ["N", "2e", 0.25, 0, 0.2395], ["H", "4k", 0.25, 0.1875, 0.3613], ["Cl", "2f", 0.25, 0.5, 0.7226]], "relaxed_in": "r²SCAN+rVV10", "starting_structure": "a calculated one from the Materials Project"}, "ground_state": {"method": "r²SCAN+rVV10", "program": "dft", "energy_above_hull_meV_per_atom": 124, "band_gap_eV": 2.94, "band_gap_with_spin_orbit_eV": 2.92, "magnetic_order": "none"}, "run_times": {"this_property": ["HSE06 single point with band energies, 2 runs (10 atoms, bands at 1 k-point): 9 s (24 k-points) and 12 s (64 k-points) on 16 vCPUs (AMD EPYC).", "HSE06+SOC single point with band energies (10 atoms, 24 k-points, bands at 1 k-point): 38 s on 16 vCPUs (AMD EPYC).", "Together these used 16 vCPU-minutes."]}}